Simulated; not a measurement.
{"formula": "Y2Ru3Ga", "space_group": "P6_3/mmc", "property": "relaxed structure and formation energy", "method": {"name": "r²SCAN", "program": "dft", "known_error": "On alloys and other crystals with few anions or none in our tests, it missed measured formation enthalpies by 0.05 eV per atom and volumes by 1.5% on average. Its competing phases and elements may have used any of our builds. Put on one zero, their energies agreed within 0.13 meV per atom in nine of ten, but about one magnetic run in fifty ended in another state."}, "notes": ["A learned potential took the relaxation's first steps, and DFT finished it. No distortion of lower symmetry was looked for, except any that an order of spins or orbitals brings, so the crystal may be unstable against one.", "The hull is built from a list of measured and predicted phases of these elements, in the same method. Most of those were relaxed by a learned potential and then loosely by DFT, which in a few left the potential's cell as it was.", "In our tests the cohesive energies of 22 transition metals missed by 0.4 eV per atom on average, and a compound carries its elements' errors in proportion.", "The states at the Fermi level are averaged over about 0.1 eV.", "The formation energy is relative to hcp Y (ferromagnetic in r²SCAN, unlike the real metal; the moments lower that metal by about 40 meV per Y atom), hcp Ru and α-Ga.", "Our list of phases has no other structure of this formula, so none was compared.", "The calculation leaves out spin–orbit coupling, which is strong on Ru, and can change or remove the moments, and with them the order and any gap.", "r²SCAN can give a metal moments that are too large, or that the real one lacks, and can choose the wrong order."], "values": {"formation_energy_eV_per_atom": -0.449, "energy_above_hull_meV_per_atom": 11, "cohesive_energy_eV_per_atom": 5.44, "band_gap_eV": 0.0, "states_at_fermi_level_per_eV_per_atom": 0.57, "unenhanced_sommerfeld_coefficient_mJ_per_K2_per_mol_of_atoms": 1.34, "density_g_per_cm3": 8.47, "volume_Å3_per_atom": 17.99, "magnetic_order": "ferromagnetic", "kind_of_order_is_decided_in_this_method": true, "net_moment_μB_per_formula_unit": 2.18, "dimensions_of_bonding": 3, "is_polar": false, "nearest_neighbours_Å": {"Ru–Ru": 2.63, "Ru–Ga": 2.67, "Y–Ru": 3.11}, "neighbours": {"Y": "9 Ru (3 at 3.11 and 6 at 3.12 Å), 4 Y (1 at 3.13 and 3 at 3.32 Å) and 3 Ga at 3.17 Å", "Ru": "4 Ru (2 at 2.63 and 2 at 2.77 Å), 2 Ga at 2.67 Å and 6 Y (2 at 3.11 and 4 at 3.12 Å) [icosahedron]", "Ga": "6 Ru at 2.67 Å and 6 Y at 3.17 Å [icosahedron]"}, "lowest_mixture_of_other_formulas": [{"formula": "YRu2", "space_group": "P6_3/mmc", "share_of_atoms": 0.5, "formation_energy_eV_per_atom": -0.314, "structure_is_from": "the Materials Project"}, {"formula": "YRuGa", "space_group": "Pnma", "share_of_atoms": 0.5, "formation_energy_eV_per_atom": -0.606, "structure_is_from": "OQMD"}], "energy_above_that_mixture_meV_per_atom": 11}, "structure": {"cell": {"a": 5.398, "c": 8.558}, "sites": [["Y", "4f", "1/3", "2/3", 0.0672], ["Ru", "6h", 0.829, 0.658, 0.25], ["Ga", "2a", 0, 0, 0]], "relaxed_in": "r²SCAN", "before_relaxation": {"source": "a calculated one from the Open Quantum Materials Database", "space_group": "P6_3/mmc", "cell": {"a": 5.42, "c": 8.569}, "sites": [["Y", "4f", "1/3", "2/3", 0.067], ["Ru", "6h", 0.8286, 0.6572, 0.25], ["Ga", "2a", 0, 0, 0]]}}, "run_times": {"relaxation_and_ground_state": ["The learned potential PET-MAD, first guess at the structure, which DFT may not use (12 atoms): 10 s on 4 vCPUs (AMD EPYC).", "r²SCAN single point, 5 runs (12 atoms): from 13 s (320 k-points, light settings) to 35 s (320 k-points, spin-polarised, light settings) on 4 vCPUs (Intel Xeon), summing to 2.0 min.", "r²SCAN single point, 10 runs (spin-polarised): from 9 s (24 atoms, 192 k-points, light settings) to 62 s (24 atoms, 160 k-points, light settings) on 16 vCPUs, summing to 4.5 min.", "r²SCAN relaxation, 3 runs (spin-polarised): from 10 s (12 atoms, 245 k-points, 5 steps) to 30 s (24 atoms, 147 k-points, 5 steps) on 16 vCPUs (Intel Xeon), summing to 63 s.", "r²SCAN single point with band energies (12 atoms, 486 k-points, bands at 95 k-points, spin-polarised): 28 s on 16 vCPUs (Intel Xeon).", "Together these used 1.8 vCPU-hours."]}}